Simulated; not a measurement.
{"formula": "CoRuIr", "space_group": "Imm2", "property": "Bader charges", "method": {"name": "r²SCAN, with Bader's analysis of the density", "program": "our DFT code", "known_error": "In our tests on over 100 crystals, our DFT code's and VASP's mean charges of an element differed by 0.01 e in the median, and by about 0.3 e at most, in perchlorates, where our DFT code's match a calculation with all the electrons."}, "notes": ["A Bader charge is not an oxidation state: in a salt it's usually smaller, and in an alloy it also counts how the atoms share the space.", "Our own script averages the atoms' charges, and gives any maximum of the density on a bond between two like atoms of a non-metal or metalloid to those atoms.", "Electrons between the atoms, as in an electride, count as an atom's unless the density has a maximum there.", "The values leave out spin–orbit coupling.", "The remaining notes are on the crystal's structure and ground state.", "r²SCAN puts the magnetic metals Cr, Fe and Co too low in energy beside many of their compounds, so one that has been made can seem unstable, most of all where that element is among its competing phases.", "r²SCAN can give a metal moments that are too large, or that the real one lacks, and can choose the wrong order."], "values": {"mean_charges_e": {"Co": 0.32, "Ru": 0.11, "Ir": -0.43}, "mean_basin_volumes_Å3": {"Co": 9.9, "Ru": 13.3, "Ir": 15.4}}, "structure": {"cell": {"a": 2.668, "b": 3.68, "c": 7.862}, "sites": [["Co", "2a", 0, 0, 0], ["Ru", "2a", 0, 0, 0.3361], ["Ir", "2a", 0, 0, 0.6659]], "relaxed_in": "r²SCAN", "starting_structure": "a calculated one from the Alexandria database"}, "ground_state": {"method": "r²SCAN", "program": "our DFT code", "energy_above_hull_meV_per_atom": 114, "magnetic_order": "ferromagnetic"}, "run_times": {"this_property": ["Our DFT code, r²SCAN single point with Bader charges (3 atoms, 6,400 k-points, spin-polarised): 49 s on 16 vCPUs (Intel Xeon)."]}}